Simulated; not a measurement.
{"formula": "Sr2PtSn", "space_group": "P2_1/m", "property": "orbital make-up of the electronic states", "method": {"name": "r²SCAN, with Löwdin's projections of the states", "program": "our DFT code", "known_error": "In our tests on 61 crystals, our DFT code and VASP agreed within 0.05 eV on a centre and 1 point on a share nine times in ten, but another choice of orbitals often changes a share by 10 to 60% of itself, and typically moves a centre by 0.1 eV, or by 0.3 for an early metal's d and 0.7 for a metal's p."}, "notes": ["Our DFT code projects the states on free atoms' orbitals, made orthogonal by Löwdin's method, and our own script averages over energy, so counts and shares are approximate.", "A shell's centre is the mean energy of the middle 80% of its filled states, over all its element's atoms, and its marks are the means around their 10% and 90% points. Its count includes its share of the bonds, so a formally empty shell has one too.", "Energies are from the Fermi level, and states are counted down to −12 eV, or −17 for Sn 5s and Sn 5p. A shell may have gaps between its marks, so its centre is a mean and needn't be a level. Weight in a distant band can pull a mark far out, and the centre too.", "Densities of states are of both spins, and are converged to about 5%, except beside narrow peaks and in dips. Those at the Fermi level are averaged over about 0.1 eV, so beside a steep edge they take in its tail.", "The rest of the states lies in shells that aren't named, such as most elements' outer s, or in no orbital, as between the atoms. Most metals' empty p shells aren't projected on, so their neighbours' counts and shares take in part of that weight.", "The empty d shell of Sr is projected on for the shares, and not for the counts.", "The d shell of Sr is wide enough to take in part of the neighbours' states, so its weight at the Fermi level can be too high.", "These states are calculated without spin–orbit coupling, which would split Pt 5d and Sn 5p."], "structure": {"cell": {"a": 5.884, "b": 4.883, "c": 8.98, "beta": 101.73}, "sites": [["Sr", "2e", 0.2093, 0.25, 0.4412], ["Sr", "2e", 0.7262, 0.25, 0.9149], ["Pt", "2e", 0.1725, 0.25, 0.7764], ["Sn", "2e", 0.6673, 0.25, 0.2692]], "relaxed_in": "r²SCAN", "starting_structure": "a calculated one from the Alexandria database"}, "values": {"filled_shells": {"Pt 5d": {"electrons_per_atom": 9.4, "centre_eV": -2.81, "lower_mark_eV": -3.5, "upper_mark_eV": -1.8}, "Sn 5s": {"electrons_per_atom": 1.6, "centre_eV": -7.38, "lower_mark_eV": -8.1, "upper_mark_eV": -3.4}, "Sn 5p": {"electrons_per_atom": 3.8, "centre_eV": -1.89, "lower_mark_eV": -4.1, "upper_mark_eV": -0.4}}, "states_at_the_fermi_level_per_eV_per_atom": 0.23, "mean_states_per_eV_per_atom_in_ranges_from_the_fermi_level": {"−1.5 to 0 eV": 0.56, "−0.3 to 0 eV": 0.37, "0 to 0.3 eV": 0.25, "0 to 1.5 eV": 0.56}, "shares_at_the_fermi_level_percent": {"Sn 5p": 41, "Sr 4d": 29, "Pt 5d": 14, "Sn 5s": 1, "the rest": 15}, "states_at_the_fermi_level_per_eV_per_atom_of_its_element": {"Sr 4d": 0.13, "Pt 5d": 0.13, "Sn 5s": 0.006, "Sn 5p": 0.38}}, "ground_state": {"method": "r²SCAN", "program": "our DFT code", "energy_above_hull_meV_per_atom": 72, "magnetic_order": "none"}, "notes_on_the_results": {"notes": ["Within 1.5 eV of the Fermi level the density of states, per eV and atom and averaged over about 0.1 eV, is highest (0.90) at +1.00 eV. It stays above half of that from +0.38 to +1.38 eV. Within 1.5 eV of the Fermi level it is lowest (0.22) at −0.05 eV."]}, "run_times": {"this_property": ["Our DFT code, r²SCAN single point with density of states, 2 runs (8 atoms, 168 k-points, 1,344-point k-mesh for the density of states): 32 to 34 s each on 16 vCPUs (AMD EPYC).", "Of these, the runs added for the analysis of the shells (methods run: r²SCAN) used 9.1 vCPU-minutes.", "Of these, the runs added for the analysis of the Fermi level (methods run: r²SCAN) used 8.5 vCPU-minutes.", "A calculation may also rest on runs that weren't added for it."]}}